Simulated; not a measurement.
{"formula": "C4H14Al2N2O10P2", "space_group": "P2_1/c", "property": "orbital make-up of the electronic states", "method": {"name": "r²SCAN+rVV10, with Löwdin's projections of the states", "program": "our DFT code", "known_error": "In our tests on 61 crystals, our DFT code and VASP agreed within 0.05 eV on a centre and 1 point on a share nine times in ten, but another choice of orbitals often changes a share by 10 to 60% of itself, and typically moves a centre by 0.1 eV, or by 0.3 for an early metal's d and 0.7 for a metal's p."}, "notes": ["Our DFT code projects the states on free atoms' orbitals, made orthogonal by Löwdin's method, and our own script averages over energy, so counts and shares are approximate.", "A shell's centre is the mean energy of the middle 80% of its filled states, over all its element's atoms, and its marks are the means around their 10% and 90% points. Its count includes its share of the bonds, so a formally empty shell has one too.", "What a shell has below the lowest energy that is counted, as in the 2s bands of N, O and F, is left out, so its count can be short.", "Energies are from the valence-band top, and states are counted down to −12 eV. A shell may have gaps between its marks, so its centre is a mean and needn't be a level. Weight in a distant band can pull a mark far out, and the centre too.", "The shares of the highest filled and the lowest empty state are means over any states that are degenerate with them. Those within 0.3 eV can differ, since a flatter band nearby can outweigh that state.", "The remaining notes are on the crystal's structure and ground state.", "The gap in r²SCAN+rVV10 is typically 20 to 30% too narrow, by our tests."], "caution": "Some of these results are doubtful; see the notes after them.", "structure": {"cell": {"a": 8.64, "b": 6.878, "c": 9.423, "beta": 92.39}, "sites": [["N", "4e", 0.0132, 0.0484, 0.1474], ["H", "4e", 0.0044, 0.2487, 0.8999], ["H", "4e", 0.0555, 0.675, 0.3509], ["H", "4e", 0.0594, 0.0105, 0.2497], ["H", "4e", 0.1745, 0.1418, 0.8319], ["H", "4e", 0.2004, 0.2234, 0.0913], ["H", "4e", 0.2248, 0.5304, 0.562], ["H", "4e", 0.4431, 0.0936, 0.9042], ["Al", "4e", 0.463, 0.6416, 0.2224], ["C", "4e", 0.0799, 0.1213, 0.9034], ["C", "4e", 0.1431, 0.0905, 0.0536], ["P", "4e", 0.2929, 0.5989, 0.938], ["O", "4e", 0.1246, 0.606, 0.885], ["O", "4e", 0.3003, 0.5991, 0.1023], ["O", "4e", 0.3707, 0.0868, 0.3842], ["O", "4e", 0.3806, 0.7188, 0.3881], ["O", "4e", 0.4906, 0.0977, 0.8135]], "relaxed_in": "r²SCAN+rVV10", "starting_structure": "a measured one from the Crystallography Open Database"}, "values": {"filled_shells": {"N 2p": {"electrons_per_atom": 3.7, "centre_eV": -6.38, "lower_mark_eV": -10.0, "upper_mark_eV": -2.2}, "H 1s": {"electrons_per_atom": 0.6, "centre_eV": -5.42, "lower_mark_eV": -9.5, "upper_mark_eV": -2.8}, "Al 3p": {"electrons_per_atom": 0.7, "centre_eV": -4.47, "lower_mark_eV": -7.2, "upper_mark_eV": -1.9}, "C 2p": {"electrons_per_atom": 2.9, "centre_eV": -4.83, "lower_mark_eV": -8.5, "upper_mark_eV": -2.6}, "P 3p": {"electrons_per_atom": 1.1, "centre_eV": -4.82, "lower_mark_eV": -6.5, "upper_mark_eV": -2.3}, "O 2p": {"electrons_per_atom": 5.1, "centre_eV": -2.64, "lower_mark_eV": -6.4, "upper_mark_eV": -0.3}}, "shares_within_0.3_eV_of_the_valence_band_top_percent": {"O 2p": 93, "N 2p": 3, "C 2p": 1, "H 1s": 1, "the rest": 2}, "shares_within_0.3_eV_of_the_conduction_band_bottom_percent": {"H 1s": 30, "C 2p": 4, "Al 3p": 4, "O 2p": 3, "the rest": 58}, "shares_of_the_highest_filled_state_percent": {"O 2p": 88, "N 2p": 7, "C 2p": 3, "H 1s": 1, "the rest": 1}, "shares_of_the_lowest_empty_state_percent": {"H 1s": 32, "C 2p": 5, "Al 3p": 2, "O 2p": 2, "the rest": 59}}, "ground_state": {"method": "r²SCAN+rVV10", "program": "our DFT code", "energy_above_hull_meV_per_atom": 71, "magnetic_order": "none"}, "notes_on_the_results": {"notes": ["The rest of the states lies in shells that aren't named, such as most elements' outer s, or in no orbital, as between the atoms. At the conduction-band bottom it is so large that the named shells are a poor description."]}, "run_times": {"this_property": ["Our DFT code, r²SCAN+rVV10 single point with density of states (68 atoms, 36 k-points, 336-point k-mesh for the density of states): 2.0 min on 16 vCPUs (AMD EPYC)."]}}